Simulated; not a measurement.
{"formula": "ZnPO3F", "space_group": "P-1", "property": "refractive index and optical absorption", "method": {"name": "r²SCAN by independent particles, moved to HSE06's gap, without excitons, local fields, phonons or spin–orbit coupling", "program": "dft", "known_error": "In our tests on 54 crystals with direct gaps over 1.2 eV, it missed the refractive index measured below the gap by 3% on average, while Abbe numbers were about a quarter too high, and absorption near the edge was often only half the measured."}, "notes": ["The onsets share the error of HSE06's gap. In our tests on 19 crystals other than halides to which it gave over 6 eV, HSE06 missed the measured gap, mostly an edge of absorption, by 0.65 eV on average, and was usually too narrow.", "The remaining notes are on the crystal's structure and ground state.", "The gap in r²SCAN is typically 20 to 30% too narrow, by our tests."], "values": {"refractive_index_at_long_wavelengths": 1.52, "electronic_permittivity": 2.32, "refractive_index_at_589_nm": 1.53, "refractive_index_at_589_nm_by_polarisation": {"at 32° from c": 1.51, "at 55° from b": 1.54, "at 18° from a": 1.55}, "birefringence_at_long_wavelengths": 0.039, "birefringence_at_589_nm": 0.04, "abbe_number": 76, "onset_of_direct_absorption_at_1_per_μm_eV": 6.82, "onset_above_band_gap_eV": 0.65, "onset_of_direct_absorption_at_10_per_μm_eV": 7.95, "direct_absorption_at_589_nm_per_μm": 0, "efficiency_of_an_ideal_solar_cell_0.5_μm_thick_by_direct_absorption_percent": 0.0}, "structure": {"cell": {"a": 6.357, "b": 9.397, "c": 9.881, "alpha": 64.63, "beta": 73.1, "gamma": 71.95}, "sites": [["Zn", "2i", 0.0013, 0.0922, 0.3241], ["Zn", "2i", 0.2598, 0.3645, 0.2083], ["Zn", "2i", 0.4211, 0.3631, 0.4836], ["P", "2i", 0.0747, 0.7028, 0.4701], ["P", "2i", 0.2634, 0.5508, 0.852], ["P", "2i", 0.433, 0.9898, 0.7459], ["O", "2i", 0.0573, 0.6648, 0.7855], ["O", "2i", 0.072, 0.8635, 0.4734], ["O", "2i", 0.1294, 0.3657, 0.429], ["O", "2i", 0.2584, 0.5339, 0.0101], ["O", "2i", 0.2652, 0.9259, 0.72], ["O", "2i", 0.2946, 0.5821, 0.5018], ["O", "2i", 0.331, 0.1252, 0.2564], ["O", "2i", 0.4483, 0.1611, 0.6497], ["O", "2i", 0.4813, 0.5927, 0.7421], ["F", "2i", 0.0618, 0.7372, 0.3044], ["F", "2i", 0.2595, 0.3841, 0.8562], ["F", "2i", 0.3592, 0.9806, 0.9135]], "relaxed_in": "r²SCAN", "starting_structure": "a guess, made by putting other elements into another crystal's structure, and relaxing or resizing it with learned potentials"}, "ground_state": {"method": "r²SCAN", "program": "dft", "energy_above_hull_meV_per_atom": 0, "magnetic_order": "none"}, "notes_on_the_results": {"notes": ["Every transition is moved up by 1.29 eV, which makes the least direct gap 6.33 eV, as in HSE06. The band gap in HSE06 is 6.18 eV, and without phonons nothing is absorbed between the two.", "The transition across r²SCAN's least direct gap, at Γ, is weak: its Kane energy 2|p|²/m is 0.04 eV, as a mean over polarisations. The first transition at that point whose mean Kane energy is 1 eV or more lies 1.35 eV higher.", "Direct absorption that is under 1 per μm, but can still matter in a thick piece, begins at the least direct gap of 6.33 eV.", "Some polarisation reaches 1 per μm at 6.73 eV, and at 6.97 eV all of them do, a spread of 0.24 eV. The first polarisation lies at 49° from a and the last at 11° from c, 68° apart.", "Up to 13 eV, the mean ε₂, smoothed, has a peak of 2.7 at 12.1 eV."]}, "run_times": {"this_property": ["HSE06 single point with band energies (36 atoms, 12 k-points, bands at 6 k-points): 49 s on 16 vCPUs (AMD EPYC).", "r²SCAN single point with independent-particle optics, 2 runs (36 atoms, 45 k-points): 23 s (1 k-point for the optics, 68 empty bands) and 8.7 min (107 empty bands) on 16 vCPUs (AMD EPYC).", "Together these used 2.6 vCPU-hours."]}}